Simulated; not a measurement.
{"formula": "CdSc2Se4", "space_group": "Fd-3m", "property": "surface energy and band edges", "of": {"face": "(1 1 1)", "termination": "half a plane of Sc, with Cd at 0.81 Å beneath it as cut"}, "method": {"name": "r²SCAN+rVV10 on a slab, with HSE06 for the band edges that are marked so", "program": "dft", "known_error": "In our tests on ten faces, ionisation energies were on average 0.4 eV off in HSE06 and 0.8 in r²SCAN, and up to 1.1 and 1.7 too low (MgO), and seven faces' affinities 0.3 and 0.4 eV off on average, and up to 0.9 and 1.2; the surface energy is untested."}, "notes": ["The band edges are the crystal's own, and leave out the face's states in the gap.", "The cut leaves half of one plane on each side, and a face that ends in a whole plane can have very different values.", "The cut breaks 5.5 Sc–Se (2.70 Å) and 3.7 Cd–Se (2.62 Å) bonds per nm², for the two new faces together.", "The slab is bare and stoichiometric. A learned potential (PET-OMat) chose its cut and starting positions, from which r²SCAN+rVV10 relaxed it, with its middle held. A reconstruction may have been missed."], "caution": "Some of these results are doubtful; see the notes after them.", "structure": {"origin_choice": 2, "cell": {"a": 11.229}, "sites": [["Cd", "8a", 0.125, 0.125, 0.125], ["Sc", "16d", 0.5, 0.5, 0.5], ["Se", "32e", 0.2596, 0.2596, 0.2596]], "relaxed_in": "r²SCAN+rVV10", "starting_structure": "a calculated one from the Materials Project", "slab": {"atoms": 84, "thickness_A": 19.4, "surface_cell": {"a": 7.94, "b": 13.75, "gamma": 90.0}}}, "values": {"surface_energy_J_per_m2": 0.81, "ionisation_energy_eV": 5.07, "electron_affinity_eV": 4.21, "ionisation_energy_hse06_eV": 5.3, "electron_affinity_hse06_eV": 3.95, "gap_at_face_eV": 0.75, "filled_surface_states_above_valence_top_eV": 0.11, "tensile_surface_stress_averaged_over_directions_N_per_m": -0.1, "outer_atoms_move_out_from_slab_middle_A": {"Sc": -0.55}}, "ground_state": {"method": "r²SCAN+rVV10", "program": "dft", "energy_above_hull_meV_per_atom": 0, "magnetic_order": "none"}, "notes_on_the_results": {"notes": ["Relaxing moves Cd atoms by up to 1.6 Å, so the values are of a face that has rearranged, and may no longer end as it was cut.", "The surface stress isn't converged with thickness: a thinner slab gives 0.2 N/m.", "The remaining notes are on the crystal's structure and ground state.", "At its size, the gap in r²SCAN+rVV10 is typically 20 to 40% too narrow, by our tests, and can be under half the real one."]}, "run_times": {"this_property": ["The learned potential PET-OMat, first guess at the structure, which DFT may not use (14 atoms): 9 s on 4 vCPUs (Intel Xeon).", "The learned potential PET-OMat, screening and relaxations of candidate slabs, 3 runs (at most 128 atoms): from 1.8 min (1 face) to 7.0 min (8 faces) on 16 vCPUs (AMD EPYC), summing to 11 min.", "r²SCAN+rVV10 single point, 8 runs: from 30 s (14 atoms, 108 k-points) to 9.2 min (42 atoms, 49 k-points, cell with vacuum) on 4 vCPUs, summing to 23 min.", "r²SCAN+rVV10 single point, 15 runs: from 29 s (56 atoms, 6 k-points, cell with vacuum) to 4.2 min (84 atoms, 8 k-points, cell with vacuum) on 16 vCPUs, summing to 23 min.", "r²SCAN+rVV10 single point (28 atoms, 336 k-points): 6 s on one H100 GPU.", "r²SCAN+rVV10 relaxation in a fixed cell, 5 runs (6 k-points, cell with vacuum): from 46 s (42 atoms, 8 steps) to 2.0 min (56 atoms, 10 steps) on 16 vCPUs (AMD EPYC), summing to 7.0 min.", "r²SCAN+rVV10 relaxation in a fixed cell (84 atoms, 6 k-points, cell with vacuum, 7 steps): 9 s on one H100 GPU.", "r²SCAN+rVV10 single point with band energies (84 atoms, 8 k-points, bands at 14 k-points, cell with vacuum): 10 s on one H100 GPU.", "r²SCAN+rVV10 single point with band energies (14 atoms, 4×4×4 k-mesh, bands at 1 k-point): 17 s on 4 vCPUs (Intel Xeon Platinum 8259CL).", "r²SCAN+rVV10 single point with band energies, 2 runs (12 k-points, bands at 14 k-points, cell with vacuum): 1.9 min (70 atoms) and 2.1 min (84 atoms) on 16 vCPUs (AMD EPYC).", "HSE06 single point (14 atoms, 4×4×4 k-mesh): 27 s on 16 vCPUs (AMD EPYC).", "HSE06 single point, 3 runs (6 k-points, cell with vacuum): from 3.1 min (42 atoms) to 6.5 min (56 atoms) on 16 vCPUs (AMD EPYC), summing to 16 min.", "Together these used 18 vCPU-hours and 26 s of an H100.", "These runs were for 6 cuts of its faces together."]}}